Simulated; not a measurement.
{"formula": "ErPO4", "space_group": "I4_1/amd", "property": "point defect", "of": {"defect": "Zr on Er's site"}, "method": {"name": "r²SCAN supercell at one k-point, searched from several starting structures in PBEsol, corrected for its size, and set against HSE06's band edges", "program": "VASP 6.6.1, with our DFT code for the band edges and the permittivity, our DFT code for the search for higher spins, and pydefect 0.10.1 for the correction"}, "notes": ["Charges from +1 to −1 were calculated, in a supercell of 72 atoms whose images lie 9.7 Å apart. There, at one mean-value k-point, away from Γ, VASP relaxed ten defect structures with PBEsol, and then, with r²SCAN, the best at each charge that the defect held. A relaxation stops, often at its first step in the second functional, once it is predicted to gain under 4 meV more in the first or 8 meV in the second, and that gain is counted. One that runs out of steps may have up to 50 meV left. The size correction (after Kumagai and Oba) uses a static permittivity of 8.0 to 9.2 by axis.", "Aligned by the mean electrostatic potential, HSE06's valence-band top lies 0.82 eV below r²SCAN's, and its conduction-band bottom 0.32 eV above r²SCAN's, whose gap is 6.94 eV with the supercell's settings. The 4f electrons of Er are held in the core, so any band edge, level or trapping that they would bring is left out. Unless it is said below, a deep level stays put while those edges move, so its depth changes by that edge's shift.", "Where Zr has a partly filled d or f shell, its levels are less sure, since r²SCAN misplaces such a shell.", "The remaining notes are on the crystal's structure and ground state.", "Er is calculated as trivalent, with its 4f electrons held in the core, so their moment and levels are left out. Its PAW file is pslibrary's, regenerated with an added f projector that was set by agreement with VASP.", "The gap in r²SCAN is usually too narrow, but the 4f levels that are left out, above all Pr's and Tb's, can really lie inside a wide gap, and make the real one narrower still."], "caution": "Some of these results are doubtful; see the notes after them.", "values": {"host_band_gap_eV": 8.09, "stable_charges": [1, 0, -1], "transition_levels": [{"charges": "+1/0", "above_valence_band_eV": 5.26, "below_conduction_band_eV": 2.83}, {"charges": "0/-1", "above_valence_band_eV": 7.37, "below_conduction_band_eV": 0.71}], "formation_energy_with_fermi_level_at_valence_band_top_eV": {"+1": -3.81, "0": 1.46, "-1": 8.83}, "formation_energy_with_fermi_level_in_mid_gap_eV": 0.24, "growth_for_these_energies": {"favours_the_defect": "most", "chemical_potentials_from_elements_at_0_K_eV": {"Zr": -4.14, "Er": -5.86}, "in_equilibrium_with": ["elemental P", "solid ZrO₂ from the Materials Project", "solid Zr₂O(PO₄)₂ from the Materials Project"]}, "unpaired_electrons_outside_4f_shells": {"+1": 0, "0": 1, "-1": 2}, "capture_of_a_carrier": {"charge_before": 0, "captures": "hole", "zero_phonon_line_eV": 5.26, "relaxation_energy_eV": 0.9, "mean_phonon_energy_meV": 96, "huang_rhys_factor": 9.3, "classical_barrier_to_nonradiative_capture_eV": 5.29, "emission_peak_if_radiative_eV": 4.36, "emission_width_at_300_K_eV": 0.71}}, "structure": {"origin_choice": 2, "cell": {"a": 6.835, "c": 5.971}, "sites": [["Er", "4a", 0, 0.75, 0.125], ["P", "4b", 0, 0.25, 0.375], ["O", "16h", 0, 0.0741, 0.2138]], "relaxed_in": "r²SCAN", "starting_structure": "a measured one from the Crystallography Open Database"}, "ground_state": {"method": "r²SCAN", "program": "our DFT code", "energy_above_hull_meV_per_atom": 0, "magnetic_order_without_4f_moments": "none"}, "notes_on_the_results": {"notes": ["At a charge of +1, it has 8 O at 2.20 to 2.27 Å, where Er had 8 O at 2.28 to 2.35 Å. At a charge of 0, with one unpaired electron and 95% of the atoms' spin on one Zr, it has 8 O at 2.28 to 2.32 Å, where Er had 8 O at 2.28 to 2.35 Å. At a charge of −1, with two unpaired electrons and 85% of the atoms' spin on one Zr, it has 8 O at 2.21 to 2.62 Å, where Er had 8 O at 2.28 to 2.35 Å.", "Where a closed shell's last filled and first empty orbitals lay close in energy and were at least partly localised, our DFT code relaxed it in r²SCAN both without spin and as a triplet. For the charge of −1, where they lay 0.43 eV apart, the triplet was then relaxed in VASP too, and there it lies 0.44 eV lower than the closed shell, and so takes its place. No state with opposed spins and no net moment was sought.", "At a charge of 0 the defect can capture a hole from the valence-band top, which frees 5.26 eV. The atoms then move, by 1.4 amu^½ Å in mass-weighted distance, and give 0.90 eV to phonons, so the emission peaks at 4.36 eV. Of that relaxation, 0.44 eV is the correction for the cell's size, mostly for the ions' polarisation beyond it. The motion and its forces are only those within the cell. By the forces that set off that motion, the phonons' mean energy is 96 meV, and so the Huang–Rhys factor is 9.3. That makes the band 0.69 eV wide at half its height in the cold, and 0.71 eV at 300 K. The two states' parabolas cross 5.3 eV up, which is the classical barrier to capture without light. Any error in HSE06's gap passes into these energies. Stiff modes rule the phonons' mean energy, so the Huang–Rhys factor is a lower bound. This isn't the light of a transition within Zr's own d or f shells, which wasn't calculated. The hole is taken from its band's edge, though by this method it first traps itself in this crystal, by 0.52 eV, which would lower the zero-phonon line by as much. In our tests in GaN, this method's emission peaks were 0.15 to 0.9 eV too low.", "O₂ is taken as no richer than at 1000 K and 1 bar, and all else is at 0 K. With the Fermi level less than 3.81 eV above the valence-band top its energy is below zero, so it would form until it had pushed the Fermi level back.", "Each charge's spin was chosen at a k-point that splits degenerate levels, and in PBEsol unless another came close there or a triplet was run as above, so a higher one may be the true one. Only the nearest neighbours are listed, so longer bonds may be left out. HSE06 often makes so wide a gap too narrow, by a few tenths of an eV or, in the widest, by over 2 eV, so levels may lie further from one edge or both than is given, and one just inside the true gap may be missed. The edges' error also passes into the formation energies of charged states, and of those with a shallow or localised carrier.", "The remaining notes are on the crystal's structure and ground state.", "Learned potentials relaxed some other structures of this formula and put them higher, and DFT didn't calculate them, so one may still be lower."], "on_the_method": {"known_error": "Twenty donors' levels were 0.15 eV from measured ones on average, but the seven deeper than 0.1 eV were 0.4 off and the worst 1.4; formation energies were 0.5 eV off for Schottky and Frenkel pairs, nearly all in halides, and a like calculation of neutral oxygen vacancies was 0.8 eV off."}}, "run_times": {"this_property": ["Our DFT code, r²SCAN single point (12 atoms, 4×4×4 k-mesh): 5 s on 4 vCPUs (Intel Xeon 6975P-C).", "Our DFT code, HSE06 single point with band energies (12 atoms, 32 k-points, bands at 1 k-point): 18 s on 16 vCPUs (AMD EPYC).", "Our DFT code, r²SCAN single point with band energies (12 atoms, 5×5×5 k-mesh, bands at 4 k-points): 6 s on 4 vCPUs (AMD EPYC).", "Our DFT code, r²SCAN DFPT Γ-point phonons, permittivity and Born charges with their ground state (12 atoms, 4×4×4 k-mesh): 47 s on 16 vCPUs (AMD EPYC).", "pydefect, finite-size charge corrections, 14 runs: 2 to 3 s each on 4 vCPUs (AMD EPYC), summing to 33 s.", "Our DFT code, r²SCAN relaxation of a supercell's atoms, to compare its spins, 2 runs (72 atoms, 1 k-point): 75 s (3 steps) and 6.0 min (spin-polarised, 7 steps) on 4 vCPUs (Intel Xeon).", "Its runs, timed or not, include those on the perfect crystal, and any on an element, but not those behind its hull of competing phases."]}}